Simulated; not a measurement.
{"formula": "HfGe2", "space_group": "Cmcm", "property": "vacancy", "of": {"defect": "Hf vacancy", "charge": 0}, "method": {"name": "r²SCAN supercell, relaxed in a fixed cell", "program": "dft", "known_error": "In 25 pure metals the vacancy's energy was 0.3 eV from the measured one on average and up to 1.1 eV off; no alloy or metallic compound was checked, and of magnetic compounds only two oxides, whose O vacancies were 0.3 and 0.9 eV too high."}, "notes": ["It is in a supercell of 54 atoms that repeats every 9.4 Å.", "Its cell was run without spin, so no moment was looked for.", "In the compound the chemical potential of Hf is at most its element's, and wherever it is lower, the vacancy costs less by as much.", "The values leave out spin–orbit coupling."], "structure": {"cell": {"a": 3.788, "b": 15.046, "c": 3.747}, "sites": [["Hf", "4c", 0, 0.1065, 0.25], ["Ge", "4c", 0, 0.4409, 0.25], ["Ge", "4c", 0, 0.7499, 0.25]], "relaxed_in": "r²SCAN", "starting_structure": "a measured one from the Crystallography Open Database"}, "values": {"formation_energy_with_its_atom_put_in_its_element_eV": 2.26, "the_same_with_no_atom_moved_eV": 2.67, "element_as": "hcp Hf (space group P6_3/mmc)", "change_of_net_moment_muB": null}, "ground_state": {"method": "r²SCAN", "program": "dft", "energy_above_hull_meV_per_atom": 0, "magnetic_order": "none"}, "notes_on_the_results": {"notes": ["Relaxing moves the nearest atoms: 10 Ge by 0.11 Å inwards on average.", "A learned potential (PET-OMat) gave DFT its first guess, and found no other low minimum by pushing the atoms around this vacancy."]}, "run_times": {"this_property": ["The learned potential PET-OMat, relaxations of a supercell with a vacancy (53 atoms, 1 defect position): 27 s on 16 vCPUs (AMD EPYC).", "r²SCAN relaxation in a fixed cell, 2 runs (16 k-points): 48 s (53 atoms, 5 steps) and 48 s (54 atoms, 4 steps) on 16 vCPUs (AMD EPYC).", "r²SCAN single point, 2 runs (6 atoms): 7 s (144 k-points) and 21 s (1,296 k-points) on 4 vCPUs (AMD EPYC).", "r²SCAN single point, 2 runs (53 atoms): 27 s (16 k-points) and 3.0 min (144 k-points) on 16 vCPUs (AMD EPYC).", "Together these used 90 vCPU-minutes.", "Its runs, timed or not, include those on the perfect crystal, but not any shared ones behind its element's energy."]}}